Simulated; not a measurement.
{"formula": "Mg4Sc3S8", "space_group": "C2/m", "property": "Bader charges", "method": {"name": "r²SCAN, with Bader's analysis of the density", "program": "our DFT code", "known_error": "In our tests on over 100 crystals, our DFT code's and VASP's mean charges of an element differed by 0.01 e in the median, and by about 0.3 e at most, in perchlorates, where our DFT code's match a calculation with all the electrons."}, "notes": ["Sites are numbered by element in the order of the structure's list, and are given only where an element's atoms differ by 0.05 e or more.", "A Bader charge is not an oxidation state: in a salt it's usually smaller, and in an alloy it also counts how the atoms share the space.", "Our own script averages the atoms' charges, and gives any maximum of the density on a bond between two like atoms of a non-metal or metalloid to those atoms.", "Electrons between the atoms, as in an electride, count as an atom's unless the density has a maximum there."], "values": {"mean_charges_e": {"Mg": 1.71, "Sc": 1.81, "S": -1.53}, "charges_of_unlike_sites_e": {"S1": -1.58, "S2": -1.51, "S3": -1.47, "S4": -1.57}, "mean_basin_volumes_Å3": {"Mg": 5.6, "Sc": 10.4, "S": 28.4}}, "structure": {"cell": {"a": 10.362, "b": 10.382, "c": 7.351, "beta": 134.73}, "sites": [["Mg", "2a", 0, 0, 0], ["Mg", "2d", 0, 0.5, 0.5], ["Mg", "4e", 0.25, 0.25, 0], ["Sc", "2b", 0, 0.5, 0], ["Sc", "4f", 0.25, 0.25, 0.5], ["S", "4g", 0, 0.249, 0], ["S", "4h", 0, 0.2528, 0.5], ["S", "4i", 0.2499, 0, 0.5], ["S", "4i", 0.2569, 0, 0.0128]], "relaxed_in": "r²SCAN", "starting_structure": "a calculated one from the Alexandria database"}, "ground_state": {"method": "r²SCAN", "program": "our DFT code", "energy_above_hull_meV_per_atom": 61, "magnetic_order": "none"}, "run_times": {"this_property": ["Our DFT code, r²SCAN single point with Bader charges (15 atoms, 300 k-points): 12 s on 16 vCPUs (AMD EPYC)."]}}